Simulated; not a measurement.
{"formula": "Ti2O3F", "space_group": "Pmn2_1", "property": "plasma frequency and Fermi velocity", "method": {"name": "r²SCAN+U (U = 1.4 eV on Ti)", "program": "The DFT code and BoltzTraP2 26.3.1", "known_error": "In our tests on 28 metals, its plasma frequencies missed the measured ones by 13% in the median and were mostly too high, most of all in the magnets Fe and FeSn, at 1.7 and 2.6 times the measured."}, "notes": ["BoltzTraP2 interpolated the bands from 660 irreducible k-points. The sums over the Fermi surface are at 300 K, without spin–orbit coupling. The plasma frequency is Drude's, unscreened. All electrons are taken to have one mean free path λ, which isn't calculated. Correlations that make electrons heavier are left out.", "These figures depend on the U, and this method can leave a real Mott insulator metallic.", "These are the figures of the magnetic order that is given, and can change much with that order.", "The remaining notes are on the crystal's structure and ground state.", "r²SCAN+U can choose the wrong magnetic order, or give one to a crystal that really has none.", "A U can give moments to a compound with one d electron that really has none, as it does the metal SrVO₃, and VO₂, whose ions really pair."], "caution": "Some of these results are doubtful; see the notes after them.", "values": {"plasma_frequency_eV": 1.57, "rms_fermi_velocity_1e5_m_per_s": 2.11, "resistivity_times_mean_free_path_1e-16_ohm_m2": 42.2, "lowest_plasma_frequency_eV": 0.15, "highest_plasma_frequency_eV": 2.69, "resistivity_times_mean_free_path_along_best_axis_1e-16_ohm_m2": 14.4, "resistivity_times_mean_free_path_along_worst_axis_1e-16_ohm_m2": null, "spin_polarisation_of_current_percent": 100}, "structure": {"cell": {"a": 2.98, "b": 9.37, "c": 4.715}, "sites": [["Ti", "2a", 0, 0.1152, 0], ["Ti", "2a", 0, 0.6148, 0.0655], ["O", "2a", 0, 0.482, 0.7513], ["O", "2a", 0, 0.7767, 0.3349], ["O", "2a", 0, 0.9709, 0.7276], ["F", "2a", 0, 0.2726, 0.3399]], "relaxed_in": "r²SCAN+U (U = 1.4 eV on Ti)", "starting_structure": "a calculated one, made by putting other elements into a structure from the Materials Project or the Crystallography Open Database and relaxing it with the learned potential PET-OMat"}, "ground_state": {"method": "r²SCAN+U", "program": "dft", "energy_above_hull_meV_per_atom": 25, "magnetic_order": "ferromagnetic"}, "notes_on_the_results": {"notes": ["The plasma frequency is 2.69 eV along a, 0.39 along c and 0.15 along b, with a root mean square of 1.57.", "The resistivity times λ is 14.4 × 10⁻¹⁶ Ω m² along a, 627 along c and 4000 along b, with a harmonic mean of 42.2. A product of over 999 isn't given as a value, since it is only rough, and the k-mesh's noise can make it far too low.", "The mean plasma frequency is 1.57 eV for the majority spin and 0.00 eV for the minority spin, which add in squares. In these sums the two spins have 0.23 and 0.00 states per eV and atom. With one relaxation time, the current's spin polarisation is 100%, in favour of the majority spin.", "A plasma frequency under 0.2 eV may be mostly the k-mesh's noise.", "Its free electrons move almost only along one direction. Such a metal often opens a gap by a Peierls distortion, which needs a larger cell or less symmetry than the relaxation allows.", "The remaining notes are on the crystal's structure and ground state.", "The crystal comes out as a metal with its U, which suits insulators: a U favours moments, and an order of charges or orbitals that would open a gap can be missed."]}, "run_times": {"this_property": ["r²SCAN+U single point with band energies, 5 runs (12 atoms, 672 k-points, spin-polarised): from 31 s (bands at 115 k-points) to 95 s (bands at 264 k-points) on 16 vCPUs, summing to 4.5 min.", "BoltzTraP2, band interpolation and Boltzmann transport, 3 runs (12 atoms, 4 bands): from 2 s (115 irreducible k-points) to 4 s (660 irreducible k-points) on 4 vCPUs (Intel Xeon), summing to 9 s.", "Together these used 73 vCPU-minutes."]}}